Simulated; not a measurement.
{"formula": "EuIrTlH6", "space_group": "F-43m", "property": "band gap", "method": {"name": "HSE06, without phonons or spin–orbit coupling", "program": "our DFT code", "known_error": "In our tests on three rock-salt chalcogenides of divalent europium, HSE06's gap was 1 to 1.5 eV narrower than the measured one, and we have no test on its other compounds."}, "notes": ["The least direct gap is taken within one spin.", "With divalent europium this gap depends on the code: VASP's is usually about 0.3 eV narrower than our DFT code's.", "Spin–orbit coupling, which is left out, may narrow this gap.", "In our tests on 202 insulators with thallium, it took 0.15 eV off the gap in the median, and up to 1.0.", "HSE06 with spin–orbit coupling isn't set up here for magnets.", "The remaining notes are on the crystal's structure and ground state.", "r²SCAN can make the volume of a compound of divalent Eu 5% too small.", "r²SCAN puts europium's filled 4f states too high, so the real gap may be much wider than r²SCAN's.", "r²SCAN can choose the wrong magnetic order, or give one to a crystal that really has none."], "structure": {"cell": {"a": 7.749}, "sites": [["Eu", "4a", 0, 0, 0], ["Ir", "4c", 0.25, 0.25, 0.25], ["Tl", "4b", 0.5, 0.5, 0.5], ["H", "24g", 0.0335, 0.25, 0.25]], "relaxed_in": "r²SCAN", "starting_structure": "a calculated one, made by putting other elements into a structure from the Materials Project or the Crystallography Open Database and relaxing it with the learned potential PET-OMat"}, "values": {"band_gap_eV": 2.08, "gap_type": "indirect", "valence_top_at": "W", "conduction_bottom_at": "X", "least_direct_gap_eV": 2.13, "least_direct_gap_at": "X", "band_gap_with_spin_orbit_eV": null}, "ground_state": {"method": "r²SCAN", "program": "our DFT code", "energy_above_hull_meV_per_atom": 26, "band_gap_eV": 0.24, "band_gap_with_spin_orbit_eV": 0.0, "magnetic_order": "ferromagnetic"}, "notes_on_the_results": {"notes": ["Both edges belong to the majority spin."]}, "run_times": {"this_property": ["Our DFT code, HSE06 single point (9 atoms, 4×4×4 k-mesh, spin-polarised): 10 s on 16 vCPUs (Intel Xeon)."]}}